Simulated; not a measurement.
{"material": "Pt(001) on SiC(110) (zinc blende structure)", "family": "metal films on ceramics with which they would react", "design": {"metal": "Pt(001)", "substrate": "SiC(110)"}, "interface": "Pt(001) on SiC(110) (zinc blende structure)", "metal_structure": "fcc", "model": "A clean film on a clean face, at 0 K. It is strained to a common cell with at least six of its atoms to a layer, and never to a smaller one or a multiple of that, even where the two lattices match, so it usually meets the face at many different sites. The work of adhesion is the work to part them, or twice the metal's surface energy if that is less. The contact angle follows from it by the Young–Dupré equation.", "method": "r²SCAN+rVV10 with PAW at 450 eV, in the DFT code. The learned potential PET-MAD searched for the face's reconstruction and the film's placing, and DFT relaxed the lowest that it found, with the ceramic's lower half held and the film's outer layers rigid. There is no dipole correction. Each material's crystal and surface energy, and an insulator's band edges, were calculated once beforehand, and aren't among this design's timed runs.", "check_against_measurements": {"summary": "This method failed its check. On 45 pairs that would react, changes in the work of adhesion were 1.3 J/m² from those of liquid drops, mostly read at second hand, where 0.45 was allowed and predicting none gives 0.94. Under half of the large changes had the right sign. The drops' works were divided by 0.78, for temperature. A real drop lies on the products of its reaction, while this film lies on the unreacted crystal. The angle was not scored, and the height and any barrier are unchecked.", "properties": {}}, "warnings": ["A barrier below about 1 eV may be no barrier at all, since r²SCAN's Fermi level stops near its own conduction edge, which lies up to 0.8 eV below HSE06's."], "work_of_adhesion_J_per_m2": 4.0, "work_to_part_J_per_m2": 4.0, "work_to_part_before_sides_relax_J_per_m2": 5.3, "work_to_part_by_PET_MAD_J_per_m2": 3.26, "given_back_as_sides_relax_J_per_m2": {"film": 0.45, "ceramic": 0.85}, "contact_angle_degrees": 53, "metal_surface_energy_J_per_m2": 2.5, "ceramic_surface_energy_mean_of_both_faces_J_per_m2": 3.4, "first_layer_above_highest_ceramic_atom_angstrom": 1.77, "first_layer_to_nearest_ceramic_atom": {"Pt–C": {"least_angstrom": 2.07, "mean_angstrom": 2.42, "film_atoms": 10, "film_atoms_near_the_least": 7, "near_means_within_angstrom": 0.35}, "Pt–Si": {"least_angstrom": 2.29, "mean_angstrom": 2.49, "film_atoms": 10, "film_atoms_near_the_least": 9, "near_means_within_angstrom": 0.35}}, "in_the_top_angstrom_of_a_cell_of_the_bare_face": "1 C and 1 Si", "area_angstrom2": 80.3, "film_principal_strains": [0.0516, -0.0085], "angle_as_laid_between_film_shortest_in_plane_bond_and_face_shortest_repeat_degrees": 27.9, "k_mesh": [4, 2, 1], "electron_barrier_with_HSE06_edges_eV": 0.89, "ceramic_HSE06_gap_on_its_mesh_eV": 2.22, "barrier_range_over_the_middle_atoms_eV": 0.27, "barrier_definition": "The bulk's HSE06 conduction edge, lined up on the electrostatic potential at the slab's middle atoms, less the slab's r²SCAN+rVV10 Fermi level. The range is the span of those atoms' line-ups. That span is between single sites of a thin, relaxed slab, and isn't the mean's error. In 173 test designs the innermost atoms alone moved the mean by at most about 0.25 eV.", "bulk_HSE06_and_r2SCAN_edges_seconds_on_16_CPUs": 9, "structure_relaxed_by_PET_MAD": {"cell_angstrom": [[6.154, 0.0, 0.0], [0.0, 13.055, 0.0], [0.0, 0.0, 26.505]], "elements": ["C", "C", "C", "C", "C", "C", "Si", "Si", "Si", "Si", "Si", "Si", "C", "C", "C", "C", "C", "C", "Si", "Si", "Si", "Si", "Si", "Si", "C", "C", "C", "C", "C", "C", "Si", "Si", "Si", "Si", "Si", "Si", "C", "C", "C", "C", "C", "C", "Si", "Si", "Si", "Si", "Si", "Si", "C", "C", "C", "C", "C", "C", "Si", "Si", "Si", "Si", "Si", "Si", "C", "C", "C", "C", "C", "C", "Si", "Si", "Si", "Si", "Si", "Si", "Pt", "Pt", "Pt", "Pt", "Pt", "Pt", "Pt", "Pt", "Pt", "Pt", "Pt", "Pt", "Pt", "Pt", "Pt", "Pt", "Pt", "Pt", "Pt", "Pt", "Pt", "Pt", "Pt", "Pt", "Pt", "Pt", "Pt", "Pt", "Pt", "Pt", "Pt", "Pt", "Pt", "Pt", "Pt", "Pt", "Pt", "Pt", "Pt", "Pt"], "positions_angstrom": [[1.545, 3.303, 5.5], [1.545, 7.654, 5.5], [1.545, 12.006, 5.5], [4.622, 3.303, 5.5], [4.622, 7.654, 5.5], [4.622, 12.006, 5.5], [0.007, 12.856, 5.724], [0.007, 4.153, 5.724], [0.007, 8.504, 5.724], [3.084, 12.856, 5.724], [3.084, 4.153, 5.724], [3.084, 8.504, 5.724], [0.004, 1.123, 7.006], [0.004, 5.474, 7.006], [0.004, 9.826, 7.006], [3.081, 1.123, 7.006], [3.081, 5.474, 7.006], [3.081, 9.826, 7.006], [1.542, 2.186, 6.974], [1.542, 6.537, 6.974], [1.542, 10.889, 6.974], [4.62, 2.186, 6.974], [4.62, 6.537, 6.974], [4.62, 10.889, 6.974], [1.538, 3.264, 8.569], [1.538, 7.615, 8.569], [1.538, 11.967, 8.569], [4.616, 3.264, 8.569], [4.616, 7.615, 8.569], [4.616, 11.967, 8.569], [0.0, 0.0, 8.569], [0.0, 4.352, 8.569], [0.0, 8.703, 8.569], [3.077, 0.0, 8.569], [3.077, 4.352, 8.569], [3.077, 8.703, 8.569], [0.004, 1.087, 10.088], [-0.005, 5.444, 10.117], [0.007, 9.793, 10.091], [3.071, 1.094, 10.108], [3.076, 5.429, 10.113], [3.08, 9.798, 10.1], [1.528, 2.183, 10.113], [1.548, 6.53, 10.112], [1.546, 10.869, 10.097], [4.613, 2.171, 10.108], [4.614, 6.529, 10.105], [4.617, 10.871, 10.092], [1.474, 3.278, 11.658], [1.588, 7.654, 11.645], [1.567, 11.94, 11.641], [4.587, 3.249, 11.673], [4.631, 7.664, 11.6], [4.612, 11.968, 11.596], [0.002, -0.051, 11.602], [-0.049, 4.36, 11.696], [0.037, 8.7, 11.643], [3.064, -0.024, 11.651], [3.045, 4.319, 11.677], [3.126, 8.74, 11.669], [-0.113, 0.977, 13.115], [-0.063, 5.581, 13.104], [0.144, 9.838, 13.099], [2.919, 1.119, 13.116], [3.069, 5.445, 13.147], [3.352, 9.784, 13.271], [1.371, 2.141, 13.177], [1.535, 6.496, 13.126], [1.654, 10.862, 13.194], [4.522, 2.038, 13.113], [4.526, 6.625, 13.174], [4.838, 10.983, 13.177], [4.07, 8.373, 14.76], [1.8, 7.182, 15.292], [5.688, 5.625, 15.17], [3.116, 11.214, 14.998], [6.561, 9.459, 15.107], [4.512, 15.172, 15.404], [2.2, 13.711, 15.092], [5.869, 12.588, 14.74], [3.204, 17.611, 15.061], [7.02, 16.297, 15.178], [6.198, 7.9, 17.186], [3.844, 6.625, 17.044], [1.397, 5.248, 17.166], [5.019, 10.505, 17.028], [2.545, 9.231, 17.069], [6.389, 14.287, 17.104], [3.892, 12.995, 17.087], [1.341, 11.756, 17.042], [5.061, 17.052, 17.196], [2.604, 15.724, 17.171], [4.45, 8.53, 19.042], [1.989, 7.225, 19.042], [5.681, 5.919, 19.042], [3.22, 11.141, 19.042], [6.912, 9.836, 19.042], [4.45, 15.058, 19.042], [1.989, 13.752, 19.042], [5.681, 12.447, 19.042], [3.22, 17.669, 19.042], [6.912, 16.363, 19.042], [6.297, 7.878, 21.005], [3.835, 6.572, 21.005], [1.373, 5.267, 21.005], [5.066, 10.489, 21.005], [2.604, 9.183, 21.005], [6.297, 14.405, 21.005], [3.835, 13.1, 21.005], [1.373, 11.794, 21.005], [5.066, 17.016, 21.005], [2.604, 15.71, 21.005]]}, "structure_relaxed_by_DFT": {"cell_angstrom": [[6.154, 0.0, 0.0], [0.0, 13.055, 0.0], [0.0, 0.0, 26.505]], "elements": ["C", "C", "C", "C", "C", "C", "Si", "Si", "Si", "Si", "Si", "Si", "C", "C", "C", "C", "C", "C", "Si", "Si", "Si", "Si", "Si", "Si", "C", "C", "C", "C", "C", "C", "Si", "Si", "Si", "Si", "Si", "Si", "C", "C", "C", "C", "C", "C", "Si", "Si", "Si", "Si", "Si", "Si", "C", "C", "C", "C", "C", "C", "Si", "Si", "Si", "Si", "Si", "Si", "C", "C", "C", "C", "C", "C", "Si", "Si", "Si", "Si", "Si", "Si", "Pt", "Pt", "Pt", "Pt", "Pt", "Pt", "Pt", "Pt", "Pt", "Pt", "Pt", "Pt", "Pt", "Pt", "Pt", "Pt", "Pt", "Pt", "Pt", "Pt", "Pt", "Pt", "Pt", "Pt", "Pt", "Pt", "Pt", "Pt", "Pt", "Pt", "Pt", "Pt", "Pt", "Pt", "Pt", "Pt", "Pt", "Pt", "Pt", "Pt"], "positions_angstrom": [[1.545, 3.303, 5.5], [1.545, 7.654, 5.5], [1.545, 12.006, 5.5], [4.622, 3.303, 5.5], [4.622, 7.654, 5.5], [4.622, 12.006, 5.5], [0.007, 12.856, 5.724], [0.007, 4.153, 5.724], [0.007, 8.504, 5.724], [3.084, 12.856, 5.724], [3.084, 4.153, 5.724], [3.084, 8.504, 5.724], [0.004, 1.123, 7.006], [0.004, 5.474, 7.006], [0.004, 9.826, 7.006], [3.081, 1.123, 7.006], [3.081, 5.474, 7.006], [3.081, 9.826, 7.006], [1.542, 2.186, 6.974], [1.542, 6.537, 6.974], [1.542, 10.889, 6.974], [4.62, 2.186, 6.974], [4.62, 6.537, 6.974], [4.62, 10.889, 6.974], [1.538, 3.264, 8.569], [1.538, 7.615, 8.569], [1.538, 11.967, 8.569], [4.616, 3.264, 8.569], [4.616, 7.615, 8.569], [4.616, 11.967, 8.569], [0.0, 0.0, 8.569], [0.0, 4.352, 8.569], [0.0, 8.703, 8.569], [3.077, 0.0, 8.569], [3.077, 4.352, 8.569], [3.077, 8.703, 8.569], [0.007, 1.092, 10.087], [-0.004, 5.456, 10.116], [0.007, 9.801, 10.093], [3.072, 1.102, 10.107], [3.076, 5.439, 10.112], [3.08, 9.806, 10.1], [1.529, 2.189, 10.108], [1.55, 6.539, 10.111], [1.545, 10.873, 10.088], [4.615, 2.176, 10.105], [4.614, 6.537, 10.099], [4.616, 10.878, 10.087], [1.475, 3.288, 11.651], [1.59, 7.666, 11.652], [1.571, 11.943, 11.633], [4.588, 3.258, 11.667], [4.631, 7.674, 11.598], [4.613, 11.975, 11.59], [0.002, -0.047, 11.593], [-0.05, 4.367, 11.684], [0.035, 8.706, 11.639], [3.066, -0.015, 11.644], [3.046, 4.326, 11.665], [3.125, 8.755, 11.664], [-0.118, 0.992, 13.09], [-0.054, 5.597, 13.076], [0.136, 9.853, 13.085], [2.916, 1.139, 13.093], [3.076, 5.461, 13.122], [3.381, 9.782, 13.29], [1.37, 2.147, 13.15], [1.545, 6.504, 13.118], [1.658, 10.841, 13.153], [4.519, 2.054, 13.096], [4.534, 6.62, 13.146], [4.835, 11.002, 13.167], [4.124, 8.363, 14.762], [1.832, 7.211, 15.285], [5.7, 5.667, 15.134], [3.102, 11.206, 14.962], [6.637, 9.508, 15.095], [4.492, 15.162, 15.383], [2.164, 13.707, 15.038], [5.778, 12.657, 14.729], [3.19, 17.614, 15.023], [6.982, 16.321, 15.148], [6.179, 7.888, 17.113], [3.834, 6.602, 17.017], [1.384, 5.243, 17.123], [5.017, 10.525, 16.961], [2.565, 9.242, 17.037], [6.362, 14.286, 17.052], [3.859, 13.006, 17.043], [1.32, 11.763, 16.975], [5.046, 17.057, 17.13], [2.569, 15.725, 17.111], [4.434, 8.532, 18.954], [1.972, 7.227, 18.954], [5.665, 5.921, 18.954], [3.203, 11.143, 18.954], [6.895, 9.838, 18.954], [4.434, 15.06, 18.954], [1.972, 13.754, 18.954], [5.665, 12.449, 18.954], [3.203, 17.671, 18.954], [6.895, 16.365, 18.954], [6.28, 7.88, 20.917], [3.818, 6.574, 20.917], [1.357, 5.269, 20.917], [5.049, 10.491, 20.917], [2.588, 9.185, 20.917], [6.28, 14.407, 20.917], [3.818, 13.102, 20.917], [1.357, 11.796, 20.917], [5.049, 17.018, 20.917], [2.588, 15.712, 20.917]]}, "notes_on_the_results": {"warnings": ["By PET-MAD's energies of known phases, these two would react, by 0.42 eV an atom. This is their contact before any new phase has grown."]}, "run_times": ["search of a film's placings with PET-MAD (112 atoms): 64 s on 16 vCPUs (AMD EPYC).", "r²SCAN+rVV10 relaxation of a slab, 5 runs (40 to 112 atoms): 29 to 418 s each on 16 vCPUs (AMD EPYC, Intel Xeon).", "r²SCAN+rVV10 levels of a slab (112 atoms): 42 s on 16 vCPUs (AMD EPYC)."]}